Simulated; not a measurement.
{"formula": "Ag2Au3Sn", "space_group": "Cmmm", "property": "Bader charges", "method": {"name": "r²SCAN, with Bader's analysis of the density", "program": "our DFT code", "known_error": "In our tests on over 100 crystals, our DFT code's and VASP's mean charges of an element differed by 0.01 e in the median, and by about 0.3 e at most, in perchlorates, where our DFT code's match a calculation with all the electrons."}, "notes": ["Sites are numbered by element in the order of the structure's list, and are given only where an element's atoms differ by 0.05 e or more.", "A Bader charge is not an oxidation state: in a salt it's usually smaller, and in an alloy it also counts how the atoms share the space.", "Our own script averages the atoms' charges, and gives any maximum of the density on a bond between two like atoms of a non-metal or metalloid to those atoms.", "Electrons between the atoms, as in an electride, count as an atom's unless the density has a maximum there.", "The values leave out spin–orbit coupling."], "structure": {"cell": {"a": 4.291, "b": 12.927, "c": 3.981}, "sites": [["Ag", "4i", 0, 0.3301, 0], ["Au", "2c", 0.5, 0, 0.5], ["Au", "4j", 0, 0.1701, 0.5], ["Sn", "2a", 0, 0, 0]], "relaxed_in": "r²SCAN", "starting_structure": "a calculated one from the Alexandria database"}, "values": {"mean_charges_e": {"Ag": 0.2, "Au": -0.37, "Sn": 0.71}, "charges_of_unlike_sites_e": {"Au1": -0.44, "Au2": -0.33}, "mean_basin_volumes_Å3": {"Ag": 16.2, "Au": 20.1, "Sn": 17.9}}, "ground_state": {"method": "r²SCAN", "program": "our DFT code", "energy_above_hull_meV_per_atom": 59, "magnetic_order": "none"}, "run_times": {"this_property": ["Our DFT code, r²SCAN single point with Bader charges (6 atoms, 768 k-points): 20 s on 4 vCPUs (AMD EPYC)."]}}